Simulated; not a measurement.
{"formula": "Ti4CoCu", "space_group": "P4/mmm", "property": "magnetic ground state among collinear orders", "method": {"name": "r²SCAN", "program": "dft", "known_error": "On metals of V to Ni other than oxides and halides in our tests, it told rightly whether a magnet has a net moment or is an antiferromagnet in 82 of 96, made strong magnets' net moments 14% too large on average, and gave moments to 13 of 22 that have no magnetic order. Its competing phases and elements may have used one too. Put on one zero, their energies agreed within 0.13 meV per atom in nine of ten, but about one magnetic run in fifty ended in another state."}, "notes": ["The moments are spins alone, and a site's is that within a sphere whose radius is about 0.4 of its atom's shortest bond.", "A label such as Ti2 counts that element's sites, in the structure's order.", "The polarisation is averaged over about 0.1 eV.", "Moments that are too large can reverse the polarisation's sign, as they do in iron.", "r²SCAN puts the magnetic metals Cr, Fe and Co too low in energy beside many of their compounds, so one that has been made can seem unstable, most of all where that element is among its competing phases.", "In our tests r²SCAN made most magnetic metals' net moments too large, a few by over half. A weak moment can be several times too large, and even a large one may not be real."], "caution": "Some of these results are doubtful; see the notes after them.", "values": {"magnetic_order": "ferromagnetic", "kind_of_order_is_decided_in_this_method": false, "net_moment_μB_per_formula_unit": 0.64, "magnetisation_T": 0.084, "site_moments_μB": {"Ti2": -0.14, "Co": 1.19}, "spin_polarisation_at_fermi_level_percent": 7, "list_of_orders": [{"order": "parallel spins", "energy_meV_per_magnetic_atom": 0}, {"order": "spins opposed in none of the Co–Co pairs at 2.96 Å, none at 4.19 Å and all at 10.14 Å", "energy_meV_per_magnetic_atom": 1.8}, {"order": "spins opposed in 1/4 of the Co–Co pairs at 2.96 Å, half at 4.19 Å and none at 10.14 Å", "energy_meV_per_magnetic_atom": 42}, {"order": "spins opposed in half of the Co–Co pairs at 2.96 Å, all at 4.19 Å and none at 10.14 Å", "energy_meV_per_magnetic_atom": 49}, {"order": "spins opposed in all of the Co–Co pairs at 2.96 Å, none at 4.19 Å and none at 10.14 Å", "energy_meV_per_magnetic_atom": 105}]}, "structure": {"cell": {"a": 2.961, "c": 10.139}, "sites": [["Ti", "2g", 0, 0, 0.3323], ["Ti", "2h", 0.5, 0.5, 0.1488], ["Co", "1a", 0, 0, 0], ["Cu", "1d", 0.5, 0.5, 0.5]], "relaxed_in": "r²SCAN", "starting_structure": "a calculated one from the Open Quantum Materials Database"}, "ground_state": {"method": "r²SCAN", "program": "dft", "energy_above_hull_meV_per_atom": 10}, "notes_on_the_results": {"notes": ["By their coarse meshes of k-points, the list's energies can be several meV off.", "The magnetic order is undecided, since the lowest states are too close to rank with confidence. One of them has opposed spins and no net moment, and the values are for another.", "This is the lowest state found from nine collinear starts. The list's distances and energies, per Co, are from rougher runs with fewer k-points, on the structure relaxed from parallel spins. With the full k-points, and relaxed only where that promised a gain, the best other state lies 3.3 meV per Co higher. The list leaves out further states, from +50 up."]}}